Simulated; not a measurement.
{"formula": "Sb2Se3", "space_group": "Pnma", "property": "the optical frequencies, with the atoms that move in each", "method": {"name": "lattice dynamics at Γ, starting from the crystal as relaxed in revPBE+D3", "program": "our DFT code", "run_in": "revPBE+D3", "as_run": ["Our DFT code calculated the vibrations at Γ by perturbation theory in revPBE+D3, for the relaxed crystal."], "in_general": "The harmonic frequencies at the zone centre of the primitive cell are calculated in the ground state's own method and magnetic order, for a metal or an insulator. They leave out the longitudinal shift, anharmonicity and the rest of the zone, so they can't show that a crystal is stable. Against 15 or more crystals' measurements, r²SCAN's and HSE06's highest frequency was typically 2 or 3% off, more if soft. Our DFT code gives the force constants, or VASP the forces on displaced atoms, from which our own scripts take them. The scripts impose the crystal's symmetry and the acoustic sum rule, and find the modes."}, "notes": ["Our DFT code calculated the vibrations at Γ by perturbation theory in revPBE+D3, for the relaxed crystal."], "structure": {"cell": {"a": 11.403, "b": 3.966, "c": 11.247}, "sites": [["Sb", "4c", 0.0123, 0.25, 0.1704], ["Sb", "4c", 0.3447, 0.25, 0.9587], ["Se", "4c", 0.058, 0.25, 0.6326], ["Se", "4c", 0.2182, 0.25, 0.2979], ["Se", "4c", 0.3713, 0.25, 0.5551]], "relaxed_in": "revPBE+D3", "starting_structure": "a measured one from the Crystallography Open Database"}, "values": {"lowest_optical_vibration_at_Γ_in_cm⁻¹": 26, "highest_vibration_at_Γ_without_the_longitudinal_shift_in_cm⁻¹": 215}, "notes_on_the_results": {"notes": ["Optical vibrations at Γ in cm⁻¹, each with the element that has the largest share of its kinetic energy: 26 (56% Sb), 30 (73% Sb), 46 (73% Sb), 48 (81% Sb), 48 (85% Sb), 49 (63% Sb), 50 (81% Sb), 57 (77% Sb), 61 (71% Sb), 61 (76% Sb), 62 (74% Sb), 62 (68% Sb), 62 (61% Sb), 66 (54% Sb), 71 (60% Se), 72 (51% Se), 77 (56% Sb), 83 (54% Sb), 87 (57% Sb), 95 (57% Se), 96 (53% Se), 100 (72% Se), 102 (51% Se), 105 (59% Se), 105 (64% Se), 117 (91% Se), 121 (92% Se), 122 (74% Se), 127 (74% Se), 130 (88% Se), 131 (95% Se), 133 (96% Se), 133 (86% Se), 134 (79% Se), 136 (83% Se), 137 (88% Se), 137 (90% Se), 144 (74% Se), 147 (74% Se), 147 (81% Se), 149 (83% Se), 150 (93% Se), 157 (91% Se), 159 (81% Se), 171 (70% Se), 172 (83% Se), 174 (53% Se), 178 (78% Se), 183 (68% Se), 184 (70% Se), 189 (52% Se), 195 (63% Se), 196 (67% Se), 201 (56% Se), 203 (56% Se), 209 (54% Se), 215 (60% Se). In a polar crystal these are the transverse frequencies.", "Each element's frequency in cm⁻¹, if one of its atoms moved in every primitive cell, all in step, with the other atoms held, as a root mean square over sites and directions: Sb 111 and Se 136. That leaves out the forces between an atom and its own copies, the nearest 4.0 Å away, so an atom that moved alone could be far faster. The root mean square of all the frequencies at Γ, with the three acoustic ones as zero, is 127 cm⁻¹."]}, "run_times": {"this_calculation": ["Our DFT code, revPBE+D3 DFPT Γ-point phonons with their ground state, 2 runs (20 atoms): 8.2 min (60 k-points) and 54 min (162 k-points) on 16 vCPUs."]}}